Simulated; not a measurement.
{"formula": "Cu3TaTe2Se2", "space_group": "Cmm2", "property": "Seebeck coefficient against doping and temperature", "of": {"carriers": "holes"}, "method": {"name": "Boltzmann equation at a constant relaxation time, on HSE06's bands with spin–orbit coupling, as our own script fitted them to its levels and r²SCAN's", "program": "The DFT code and BoltzTraP2 26.3.1", "known_error": "In our only tests with gaps over 1 eV in r²SCAN, on three oxides and TiCoSb, whose gaps reach 2.2 eV, it fell short of all 14 measured coefficients, typically by a third."}, "notes": ["BoltzTraP2 interpolated the bands from 285 k-points that symmetry leaves distinct, and misses further points near the edges by about 1 meV.", "Each mass is that of one parabolic band with as many holes and the same conductivity or Seebeck coefficient.", "The values without an axis are for grains of all orientations side by side.", "While one sign of carrier conducts, the coefficient depends on how the relaxation time changes with energy, and not on its length. The second set of values has scattering in proportion to the density of states, which in doped crystals missed measurements by more, nearly always falling short, and sometimes had the wrong sign.", "Doping only moves the Fermi level in the static crystal's bands, which is crude at 10²¹ per cm³. Phonon drag and polarons are left out, and whether the crystal can be so doped or so heated isn't calculated.", "The remaining notes are on the crystal's structure and ground state.", "r²SCAN+rVV10 puts Cu's and Ag's filled d levels too high, so such a compound's gap is typically 0.6 to 1.1 eV too narrow, and can close."], "caution": "Some of these results are doubtful; see the notes after them.", "structure": {"cell": {"a": 8.081, "b": 8.254, "c": 5.738}, "sites": [["Cu", "2a", 0, 0, 0], ["Cu", "4c", 0.25, 0.25, 0.4886], ["Ta", "2a", 0, 0, 0.495], ["Te", "4d", 0.2685, 0, 0.7599], ["Se", "4e", 0, 0.2414, 0.2489]], "relaxed_in": "r²SCAN+rVV10", "starting_structure": "a calculated one from the Materials Project"}, "values": {"net_doping_per_cm3": [1e+18, 1e+19, 1e+20, 1e+21], "seebeck_coefficient_microvolt_per_K": {"300 K": [391, 201, 65, 40], "600 K": [490, 296, 137, 79], "900 K": [572, 377, 206, 112]}, "seebeck_coefficient_with_scattering_by_density_of_states_microvolt_per_K": {"300 K": [341, 154, 21, -5], "600 K": [423, 228, 58, -10], "900 K": [479, 283, 101, -5]}, "seebeck_coefficient_by_axis_microvolt_per_K": {"a": {"300 K": [393, 202, 64, 29], "600 K": [488, 294, 130, 57], "900 K": [561, 365, 190, 86]}, "b": {"300 K": [393, 203, 71, 48], "600 K": [502, 309, 157, 98], "900 K": [600, 405, 236, 132]}, "c": {"300 K": [387, 198, 58, 39], "600 K": [481, 287, 124, 78], "900 K": [559, 363, 192, 111]}}, "conductivity_over_relaxation_time_1e18_per_ohm_m_s": {"300 K": [0.059, 0.58, 4.9, 31], "600 K": [0.053, 0.52, 4.5, 29], "900 K": [0.044, 0.44, 4.0, 26]}, "conductivity_over_relaxation_time_by_axis_1e18_per_ohm_m_s": {"a": {"300 K": [0.074, 0.74, 6.3, 32], "600 K": [0.066, 0.65, 5.6, 30], "900 K": [0.054, 0.54, 4.7, 26]}, "b": {"300 K": [0.048, 0.48, 4.2, 39], "600 K": [0.045, 0.44, 4.1, 38], "900 K": [0.041, 0.41, 3.9, 34]}, "c": {"300 K": [0.055, 0.54, 4.3, 22], "600 K": [0.047, 0.46, 3.8, 21], "900 K": [0.037, 0.37, 3.2, 19]}}, "undoped_seebeck_coefficient_microvolt_per_K": {"900 K": 406}, "undoped_seebeck_coefficient_with_scattering_by_density_of_states_microvolt_per_K": {"900 K": 912}, "undoped_seebeck_coefficient_by_axis_microvolt_per_K": {"a": {"900 K": 458}, "b": {"900 K": 366}, "c": {"900 K": 377}}, "undoped_conductivity_over_relaxation_time_1e18_per_ohm_m_s": {"900 K": 0.00014}, "undoped_conductivity_over_relaxation_time_by_axis_1e18_per_ohm_m_s": {"a": {"900 K": 0.00016}, "b": {"900 K": 0.00013}, "c": {"900 K": 0.00012}}, "undoped_carriers_of_each_sign_per_cm3": {"900 K": 2200000000000000.0}, "fermi_level_below_the_valence_band_top_eV": {"300 K": [-0.05, 0.02, 0.15, 0.43], "600 K": [-0.17, -0.04, 0.13, 0.4], "900 K": [-0.31, -0.13, 0.08, 0.37]}, "conductivity_mass_in_electron_masses": {"300 K": [0.48, 0.48, 0.57, 0.91], "600 K": [0.53, 0.54, 0.62, 0.96], "900 K": [0.63, 0.64, 0.71, 1.1]}, "seebeck_mass_in_electron_masses": {"300 K": [0.45, 0.45, 0.47, 1.3], "600 K": [0.49, 0.49, 0.58, 1.4], "900 K": [0.62, 0.63, 0.73, 1.4]}, "highest_power_factor_over_relaxation_time_1e10_W_per_m_K2_s": {"300 K": 4.9, "600 K": 18, "900 K": 33}, "doping_at_that_power_factor_per_cm3": {"300 K": 1e+21, "600 K": 1e+21, "900 K": 1e+21}, "seebeck_coefficient_at_that_power_factor_microvolt_per_K": {"300 K": 40, "600 K": 79, "900 K": 112}, "with_a_coefficient_of_at_least_100_microvolt_per_K": {"highest_power_factor_over_relaxation_time_1e10_W_per_m_K2_s": {"300 K": 2.6, "600 K": 12}, "doping_at_that_power_factor_per_cm3": {"300 K": 2e+19, "600 K": 3e+20}, "seebeck_coefficient_at_that_power_factor_microvolt_per_K": {"300 K": 137, "600 K": 101}}, "gap_of_these_bands_eV": 1.73}, "ground_state": {"method": "r²SCAN+rVV10", "program": "dft", "energy_above_hull_meV_per_atom": 2, "magnetic_order": "none"}, "notes_on_the_results": {"notes": ["The bands are r²SCAN's, corrected by a fit to HSE06's own levels at 38 k-points. Near the edges the fit misses a point that is left out of it by about 7 meV, on average.", "The bands have a gap of 1.73 eV, against a gap of 1.26 eV in r²SCAN with spin–orbit coupling.", "Within 0.3 eV of their top, the valence bands have maxima at the zone-boundary point k = (0, 1, 0.5) (one valley) and at the zone-boundary point k = (0, 1, 0.5) (one valley, 0.24 eV lower). Here k is in the reciprocal axes of the conventional cell. Valleys with a barrier of under 15 meV between them count as one.", "The undoped values hang on the gap, and the coefficient above all on the assumption that electrons and holes have the same relaxation time. At 900 K they hold only for a perfect crystal, since a real one's defects can outnumber so few carriers. At 900 K the coefficient can be tens of μV/K off, since the sums count no state over 18 kT from the Fermi level. At 300 and 600 K the gap is too wide for the sums to give them.", "The highest power factor is sought among the dopings of 10¹⁷ to 10²¹ per cm³ that give the coefficient the carriers' own sign, and leave the Fermi level within 0.5 eV of the gap. At 300, 600 and 900 K it is still rising at one of those limits. At 300 and 600 K its coefficient is under 100 μV/K in size, so the carriers' own conduction of heat would leave a poor thermoelectric."]}, "run_times": {"this_property": ["r²SCAN single point, 2 runs (8 atoms): 10 s (48 k-points) and 27 s (200 k-points) on 4 vCPUs (AMD EPYC).", "r²SCAN single point with band energies, 2 runs (8 atoms, 48 k-points): 15 s (bands at 17 k-points) and 26 s (bands at 77 k-points) on 4 vCPUs (AMD EPYC).", "r²SCAN+SOC single point with band energies, 4 runs (8 atoms, 48 k-points): from 35 s (bands at 45 k-points) to 79 s (bands at 99 k-points) on 16 vCPUs (Intel Xeon), summing to 3.5 min.", "r²SCAN+SOC single point with band energies, 3 runs (8 atoms, 48 k-points): from 66 s (bands at 8 k-points) to 77 s (bands at 7 k-points) on 4 vCPUs (Intel Xeon), summing to 3.6 min.", "Gaussian-process model of a hybrid's correction to the bands, 3 runs: 1 to 2 s each on 4 vCPUs (AMD EPYC), summing to 4 s.", "HSE06+SOC single point with band energies, 2 runs (8 atoms, 3×3×3 k-mesh, light settings): 3.2 min (bands at 12 k-points) and 3.9 min (bands at 18 k-points) on 16 vCPUs (Intel Xeon).", "BoltzTraP2, band interpolation and Boltzmann transport (8 atoms, 16 bands, 285 irreducible k-points): 9 s on 4 vCPUs (AMD EPYC).", "BoltzTraP2, band interpolation and search for valleys (8 atoms, 16 bands, 285 irreducible k-points): 3 s on 4 vCPUs (AMD EPYC).", "Together these used 3.2 vCPU-hours."]}}